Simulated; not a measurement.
{"material": "TiCu on Ga₂AsSb(110)", "family": "metallic compounds on III–V and II–VI semiconductors", "design": {"semiconductor": "Ga2AsSb", "face": "(110)", "contact": "TiCu"}, "name": "TiCu on Ga₂AsSb(110)", "semiconductor": "Ga2AsSb", "semiconductor_face": "(110)", "contact": "TiCu", "contact_structure": "relaxed from COD 1524654", "contact_space_group": "P4/nmm", "spin": "none, so any magnetic order is left out", "terminating_element": null, "segregated_element": null, "method": "Periodic cells of alternating semiconductor and contact, each with two interfaces and its own orientation of the contact, which takes the strain. The learned potential PET-MAD chose each cell's endings and arrangement. Our DFT code then relaxed all but the semiconductor's middle in r²SCAN (PAW, 480 eV). A barrier joins r²SCAN's Fermi level to the bulk's HSE06 band edges through the electrostatic potential in that middle, with spin–orbit coupling in the valence edge. It and the interface energy are means of the cell's two interfaces. The interface energy is against the bulk semiconductor and the strained contact, whose strain energy is the learned potential's, at the chemical potentials given, which are in the middle of any range that is left free, and against the pure element for any added atoms. That with no reservoir has each cell at the potentials that favour it least, of those that the two crystals allow with the difference between the two mixed elements held as given. A relaxation has settled once its forces are under 0.12 eV/Å and the next step promises under 0.03 eV, or once they are under 0.35 eV/Å and two steps have gained under 0.03 eV.", "check_against_measurements": {"summary": "This method failed its comparison with measurements on such contacts. Against 47 published barriers of cleanly laid contacts on III–V crystals, nearly all pure metals and two on an antimony-covered face, it was 0.30 eV off (root mean square), and 0.19 eV too low on average. The difference between two contacts on one crystal was 0.22 eV off, which is worse than the 0.17 eV of predicting none, though the difference between two semiconductors under one metal did beat that. These compounds, the ordered alloys and interface energies are unchecked. So these values are this method's, and aren't known to be a real contact's.", "properties": {}}, "notes": ["arsenic's chemical potential is against its layers as r²SCAN relaxed them, which lie much further apart than in grey arsenic", "every interface is clean and at 0 K; the search lets the outer 3 to 4 Å of each crystal mix, which for a reactive metal can take up most or all of the contact, as that may be only 11 Å thick", "the search is short and can miss the lowest arrangement, and the barriers have no image lowering or band bending", "the k-mesh is shifted to leave out the zone's centre, so states at a band's very edge aren't sampled; a negative barrier means that the Fermi level lies in the band, and its size is rough", "VASP supplied the band edges' small steps from the k-mesh to the true extrema, and the spin–orbit shift", "the two mixed elements' chemical potentials differ as the energies of formation of GaAs and GaSb do, or as nearly as the contact allows", "Ga₂AsSb is an ordered crystal, which stands for the alloy with equal parts", "a parent compound's calculated gap is 0.2 to 0.4 eV too narrow, so this crystal's is probably narrower than the real alloy's"], "caution": "Some of these results are doubtful; see the notes after them.", "electron_barrier_eV": -0.05, "hole_barrier_eV": 0.46, "hse06_band_gap_eV": 0.41, "interface_energy_J_per_m2": 0.2, "interface_energy_with_no_reservoir_J_per_m2": 0.36, "values_are": "means over the cells", "cells_without_a_result": 0, "barrier_standard_error_eV": 0.11, "barrier_standard_error_is": "from the difference between a cell's two interfaces", "chemical_potentials_against_the_elements_eV": {"Ga": -0.2, "As": -0.63, "Sb": -0.2, "Ti": -0.15, "Cu": -0.15}, "cells": [{"contact_face": "(001)", "contact_strains_percent": [1.0, -4.8], "area_angstrom2": 74.0, "formula": "As21Cu32Ga36Sb18Ti44", "electron_barrier_eV": -0.08, "hole_barrier_eV": 0.49, "interface_energy_J_per_m2": -0.04, "rough_electron_barriers_at_the_semiconductors_upper_and_lower_faces_from_the_field_in_its_middle_eV": [-0.15, -0.01], "k_mesh": [4, 2, 1], "largest_force_eV_per_angstrom": 0.09, "relaxation_settled": true, "thickest_mixed_layer_angstrom": 1.8, "contact_atoms": 76, "contact_atoms_over_3.6_angstrom_from_the_semiconductors": 44, "structure_from_the_learned_potential": {"lattice_angstrom": [[0.0, 5.905, 0.0], [-12.527, 0.0, 0.0], [4.585, -1.305, 40.179]], "species": ["Cu", "Cu", "Cu", "Cu", "Cu", "Cu", "Cu", "Cu", "Ti", "Ti", "Ti", "Ti", "Ti", "Ti", "Ti", "Ti", "As", "Ga", "Ga", "Ti", "Ti", "Ti", "Ti", "Ti", "As", "As", "Ga", "Sb", "Sb", "Sb", "Ga", "Ga", "As", "As", "As", "Ga", "Ga", "Ga", "Ga", "Ga", "Ga", "Sb", "Sb", "Sb", "As", "Ga", "As", "Ga", "As", "Ga", "Ga", "Sb", "Ga", "Sb", "Ga", "Sb", "As", "Ga", "As", "Ga", "As", "Ga", "Ga", "Sb", "Ga", "Sb", "Ga", "Sb", "As", "Ga", "As", "Ga", "As", "Ga", "Ga", "Sb", "Ga", "Sb", "Ga", "Sb", "As", "As", "As", "Ga", "Ga", "Ga", "Ga", "Ga", "Ga", "Sb", "Sb", "Sb", "Ti", "As", "As", "Ti", "Ti", "Ti", "Ti", "Ti", "Ti", "As", "Ga", "Ti", "Ti", "Ti", "Ti", "Ti", "Ti", "Ti", "Ti", "Cu", "Cu", "Cu", "Cu", "Cu", "Cu", "Cu", "Cu", "Cu", "Cu", "Cu", "Cu", "Cu", "Cu", "Cu", "Cu", "Ti", "Ti", "Ti", "Ti", "Ti", "Ti", "Ti", "Ti", "Ti", "Ti", "Ti", "Ti", "Ti", "Ti", "Ti", "Ti", "Cu", "Cu", "Cu", "Cu", "Cu", "Cu", "Cu", "Cu"], "cartesian_positions_angstrom": [[-12.515, 5.92, -17.59], [-12.516, 2.977, -17.582], [-3.193, 2.986, -17.477], [-9.328, 2.985, -17.474], [-9.385, 5.917, -17.433], [-3.138, 5.917, -17.441], [-6.265, 5.89, -17.23], [-6.266, 3.008, -17.23], [-1.529, 1.537, -16.078], [-10.989, 1.536, -16.072], [-10.981, 4.39, -16.055], [-1.537, 4.391, -16.062], [-7.907, 1.478, -15.865], [-4.619, 1.479, -15.872], [-7.92, 4.476, -15.775], [-4.601, 4.478, -15.779], [-12.525, 5.887, -14.625], [-9.673, 2.869, -14.262], [-2.853, 2.868, -14.274], [-6.259, 2.91, -14.082], [-6.261, 5.963, -14.049], [-2.682, 5.918, -14.014], [-9.841, 5.917, -14.003], [-12.532, 3.175, -13.917], [-8.077, 4.358, -13.02], [-4.44, 4.361, -13.026], [-12.518, 5.31, -11.84], [-10.68, 1.596, -11.704], [-1.835, 1.59, -11.707], [-6.252, 1.659, -11.545], [-4.121, 6.075, -11.202], [-8.392, 6.083, -11.203], [0.006, 4.464, -9.41], [-8.406, 4.467, -9.332], [-4.107, 4.463, -9.329], [-2.021, 3.048, -9.429], [-10.49, 3.053, -9.426], [-6.258, 3.181, -9.389], [-12.524, 5.786, -7.305], [-4.165, 5.825, -7.262], [-8.358, 5.825, -7.261], [-6.262, 1.504, -7.346], [-10.446, 1.476, -7.33], [-2.076, 1.475, -7.332], [-8.351, 4.429, -5.22], [-10.439, 3.055, -5.22], [-4.176, 4.429, -5.22], [-6.264, 3.055, -5.22], [-12.527, 4.429, -5.22], [-2.088, 3.055, -5.22], [-8.351, 5.803, -3.132], [-10.439, 1.476, -3.132], [-4.176, 5.803, -3.132], [-6.264, 1.476, -3.132], [-12.527, 5.803, -3.132], [-2.088, 1.476, -3.132], [-8.351, 4.429, -1.044], [-10.439, 3.055, -1.044], [-4.176, 4.429, -1.044], [-6.264, 3.055, -1.044], [-12.527, 4.429, -1.044], [-2.088, 3.055, -1.044], [-8.351, 5.803, 1.044], [-10.439, 1.476, 1.044], [-4.176, 5.803, 1.044], [-6.264, 1.476, 1.044], [-12.527, 5.803, 1.044], [-2.088, 1.476, 1.044], [-8.351, 4.429, 3.132], [-10.439, 3.055, 3.132], [-4.176, 4.429, 3.132], [-6.264, 3.055, 3.132], [-12.527, 4.429, 3.132], [-2.088, 3.055, 3.132], [-8.351, 5.803, 5.22], [-10.439, 1.476, 5.22], [-4.176, 5.803, 5.22], [-6.264, 1.476, 5.22], [-12.527, 5.803, 5.22], [-2.088, 1.476, 5.22], [-4.158, 4.428, 7.257], [-12.501, 4.374, 7.259], [-8.394, 4.423, 7.273], [-6.277, 3.131, 7.27], [-10.45, 2.974, 7.388], [-2.071, 3.016, 7.368], [-4.265, 6.058, 9.08], [-8.355, 6.002, 9.144], [-12.516, 5.447, 9.433], [-6.307, 1.707, 9.485], [-1.985, 1.417, 9.585], [-10.549, 1.494, 9.7], [-1.736, 3.873, 10.981], [-4.401, 4.408, 11.005], [-8.043, 4.382, 11.038], [-0.015, 0.293, 12.001], [-6.291, 6.057, 12.004], [-6.247, 2.968, 12.082], [-9.768, 3.018, 12.142], [-9.547, 0.217, 12.174], [-3.119, 0.34, 12.238], [-12.406, 3.172, 12.459], [-3.398, 2.952, 12.763], [-7.954, 4.57, 13.782], [-1.569, 4.696, 13.891], [-7.943, 1.626, 13.916], [-4.899, 4.676, 13.97], [-1.528, 1.745, 14.012], [-11.027, 4.671, 14.043], [-11.049, 1.63, 14.082], [-4.973, 1.549, 14.1], [-3.167, 6.118, 15.379], [-3.254, 3.162, 15.417], [-9.471, 3.147, 15.442], [-6.436, 3.203, 15.45], [-9.375, 6.065, 15.455], [-6.545, 5.99, 15.508], [-0.12, 6.077, 15.528], [-0.051, 3.209, 15.582], [-11.024, 1.629, 16.752], [-7.934, 1.71, 16.781], [-4.84, 1.632, 16.709], [-1.678, 1.698, 16.723], [-10.995, 4.666, 16.77], [-7.996, 4.553, 16.841], [-4.783, 4.666, 16.69], [-1.714, 4.612, 16.729], [-0.129, 6.094, 18.222], [-9.503, 6.102, 18.268], [-6.357, 6.088, 18.236], [-3.228, 6.104, 18.194], [-0.112, 3.145, 18.234], [-9.541, 3.129, 18.274], [-6.328, 3.149, 18.23], [-3.245, 3.139, 18.195], [-11.135, 1.659, 19.996], [-7.922, 1.667, 19.953], [-4.745, 1.662, 19.972], [-1.686, 1.669, 19.999], [-11.128, 4.624, 20.001], [-7.928, 4.615, 19.964], [-4.746, 4.624, 19.981], [-1.687, 4.619, 19.975], [-0.213, 6.079, 21.546], [-9.542, 6.104, 21.417], [-6.314, 6.104, 21.418], [-3.151, 6.078, 21.546], [-0.194, 3.165, 21.529], [-9.542, 3.136, 21.406], [-6.316, 3.138, 21.406], [-3.171, 3.166, 21.531]]}, "structure_relaxed_in_r2scan": {"lattice_angstrom": [[0.0, 5.905, 0.0], [-12.527, 0.0, 0.0], [4.588, -1.29, 40.124]], "species": ["Cu", "Cu", "Cu", "Cu", "Cu", "Cu", "Cu", "Cu", "Ti", "Ti", "Ti", "Ti", "Ti", "Ti", "Ti", "Ti", "As", "Ga", "Ga", "Ti", "Ti", "Ti", "Ti", "Ti", "As", "As", "Ga", "Sb", "Sb", "Sb", "Ga", "Ga", "As", "As", "As", "Ga", "Ga", "Ga", "Ga", "Ga", "Ga", "Sb", "Sb", "Sb", "As", "Ga", "As", "Ga", "As", "Ga", "Ga", "Sb", "Ga", "Sb", "Ga", "Sb", "As", "Ga", "As", "Ga", "As", "Ga", "Ga", "Sb", "Ga", "Sb", "Ga", "Sb", "As", "Ga", "As", "Ga", "As", "Ga", "Ga", "Sb", "Ga", "Sb", "Ga", "Sb", "As", "As", "As", "Ga", "Ga", "Ga", "Ga", "Ga", "Ga", "Sb", "Sb", "Sb", "Ti", "As", "As", "Ti", "Ti", "Ti", "Ti", "Ti", "Ti", "As", "Ga", "Ti", "Ti", "Ti", "Ti", "Ti", "Ti", "Ti", "Ti", "Cu", "Cu", "Cu", "Cu", "Cu", "Cu", "Cu", "Cu", "Cu", "Cu", "Cu", "Cu", "Cu", "Cu", "Cu", "Cu", "Ti", "Ti", "Ti", "Ti", "Ti", "Ti", "Ti", "Ti", "Ti", "Ti", "Ti", "Ti", "Ti", "Ti", "Ti", "Ti", "Cu", "Cu", "Cu", "Cu", "Cu", "Cu", "Cu", "Cu"], "cartesian_positions_angstrom": [[-12.525, 5.913, -17.518], [-12.518, 2.968, -17.543], [-3.177, 2.962, -17.459], [-9.352, 2.961, -17.454], [-9.405, 5.91, -17.389], [-3.107, 5.91, -17.396], [-6.271, 5.881, -17.237], [-6.264, 2.987, -17.241], [-1.555, 1.554, -16.066], [-10.964, 1.551, -16.06], [-10.978, 4.367, -16.02], [-1.544, 4.366, -16.026], [-7.888, 1.478, -15.862], [-4.638, 1.475, -15.869], [-7.924, 4.45, -15.789], [-4.603, 4.453, -15.796], [-12.527, 5.925, -14.671], [-9.636, 2.856, -14.243], [-2.892, 2.855, -14.254], [-6.257, 2.881, -14.103], [-6.258, 5.954, -14.075], [-2.701, 5.911, -14.017], [-9.826, 5.906, -14.006], [-12.526, 3.192, -13.879], [-8.073, 4.38, -13.028], [-4.445, 4.381, -13.031], [-12.524, 5.296, -11.834], [-10.707, 1.619, -11.729], [-1.814, 1.616, -11.731], [-6.26, 1.674, -11.544], [-4.12, 6.088, -11.223], [-8.4, 6.089, -11.223], [0.003, 4.464, -9.398], [-8.411, 4.476, -9.339], [-4.109, 4.475, -9.339], [-2.027, 3.048, -9.446], [-10.492, 3.05, -9.444], [-6.26, 3.194, -9.406], [-12.526, 5.791, -7.304], [-4.164, 5.828, -7.267], [-8.359, 5.829, -7.266], [-6.262, 1.511, -7.353], [-10.448, 1.483, -7.332], [-2.075, 1.483, -7.332], [-8.351, 4.429, -5.22], [-10.439, 3.055, -5.22], [-4.176, 4.429, -5.22], [-6.264, 3.055, -5.22], [-12.527, 4.429, -5.22], [-2.088, 3.055, -5.22], [-8.351, 5.803, -3.132], [-10.439, 1.476, -3.132], [-4.176, 5.803, -3.132], [-6.264, 1.476, -3.132], [-12.527, 5.803, -3.132], [-2.088, 1.476, -3.132], [-8.351, 4.429, -1.044], [-10.439, 3.055, -1.044], [-4.176, 4.429, -1.044], [-6.264, 3.055, -1.044], [-12.527, 4.429, -1.044], [-2.088, 3.055, -1.044], [-8.351, 5.803, 1.044], [-10.439, 1.476, 1.044], [-4.176, 5.803, 1.044], [-6.264, 1.476, 1.044], [-12.527, 5.803, 1.044], [-2.088, 1.476, 1.044], [-8.351, 4.429, 3.132], [-10.439, 3.055, 3.132], [-4.176, 4.429, 3.132], [-6.264, 3.055, 3.132], [-12.527, 4.429, 3.132], [-2.088, 3.055, 3.132], [-8.351, 5.803, 5.22], [-10.439, 1.476, 5.22], [-4.176, 5.803, 5.22], [-6.264, 1.476, 5.22], [-12.527, 5.803, 5.22], [-2.088, 1.476, 5.22], [-4.158, 4.414, 7.235], [-12.503, 4.382, 7.26], [-8.395, 4.412, 7.256], [-6.281, 3.113, 7.287], [-10.457, 2.964, 7.397], [-2.062, 3.015, 7.368], [-4.261, 6.04, 9.076], [-8.342, 5.973, 9.16], [-12.506, 5.483, 9.436], [-6.3, 1.69, 9.485], [-1.997, 1.433, 9.573], [-10.508, 1.5, 9.699], [-1.748, 3.878, 11.0], [-4.417, 4.447, 11.01], [-8.067, 4.403, 11.062], [0.027, 0.43, 11.987], [-6.312, 6.076, 12.077], [-6.266, 2.95, 12.103], [-9.764, 2.983, 12.181], [-9.567, 0.235, 12.254], [-3.114, 0.349, 12.255], [-12.402, 3.162, 12.457], [-3.392, 2.959, 12.753], [-7.954, 4.571, 13.847], [-1.564, 4.703, 13.898], [-7.947, 1.644, 13.957], [-4.874, 4.663, 13.981], [-1.525, 1.746, 14.017], [-11.055, 4.691, 14.056], [-11.09, 1.633, 14.098], [-4.945, 1.557, 14.107], [-3.158, 6.111, 15.372], [-3.246, 3.167, 15.421], [-9.515, 3.147, 15.449], [-6.392, 3.18, 15.461], [-9.42, 6.078, 15.457], [-6.502, 6.007, 15.491], [-0.136, 6.084, 15.535], [-0.068, 3.211, 15.58], [-11.056, 1.638, 16.77], [-7.936, 1.697, 16.764], [-4.801, 1.638, 16.726], [-1.686, 1.694, 16.727], [-11.027, 4.664, 16.779], [-7.982, 4.57, 16.776], [-4.762, 4.664, 16.699], [-1.716, 4.617, 16.722], [-0.144, 6.1, 18.24], [-9.507, 6.102, 18.239], [-6.353, 6.09, 18.211], [-3.213, 6.105, 18.214], [-0.126, 3.152, 18.238], [-9.537, 3.137, 18.238], [-6.326, 3.153, 18.206], [-3.234, 3.149, 18.205], [-11.119, 1.664, 19.98], [-7.917, 1.674, 19.928], [-4.764, 1.668, 19.962], [-1.682, 1.679, 20.013], [-11.113, 4.628, 19.986], [-7.927, 4.616, 19.945], [-4.761, 4.625, 19.969], [-1.686, 4.62, 19.991], [-0.178, 6.074, 21.514], [-9.517, 6.105, 21.39], [-6.342, 6.096, 21.397], [-3.183, 6.08, 21.513], [-0.153, 3.173, 21.517], [-9.527, 3.142, 21.392], [-6.334, 3.153, 21.399], [-3.207, 3.166, 21.517]]}}, {"contact_face": "(100)", "contact_strains_percent": [1.0, 0.6], "area_angstrom2": 74.0, "formula": "As21Cu33Ga39Sb19Ti36", "electron_barrier_eV": -0.03, "hole_barrier_eV": 0.44, "interface_energy_J_per_m2": 0.43, "rough_electron_barriers_at_the_semiconductors_upper_and_lower_faces_from_the_field_in_its_middle_eV": [0.19, -0.25], "k_mesh": [4, 2, 1], "largest_force_eV_per_angstrom": 0.045, "relaxation_settled": true, "thickest_mixed_layer_angstrom": 1.9, "contact_atoms": 69, "contact_atoms_over_3.6_angstrom_from_the_semiconductors": 36, "structure_from_the_learned_potential": {"lattice_angstrom": [[0.0, 5.905, 0.0], [-12.527, 0.0, 0.0], [-4.476, 2.243, 40.041]], "species": ["Ti", "Cu", "Ti", "Ti", "Ti", "Cu", "Cu", "Cu", "Cu", "Ti", "Cu", "Cu", "Cu", "Ti", "Ti", "Ti", "Ti", "Ti", "Cu", "Cu", "Cu", "Cu", "Ti", "Ti", "Ga", "Ga", "Ga", "As", "As", "Ti", "As", "Ti", "Sb", "Sb", "Sb", "Ga", "Ga", "Ga", "As", "As", "As", "Ga", "Ga", "Ga", "Ga", "Ga", "Ga", "Sb", "Sb", "Sb", "As", "Ga", "As", "Ga", "As", "Ga", "Ga", "Sb", "Ga", "Sb", "Ga", "Sb", "As", "Ga", "As", "Ga", "As", "Ga", "Ga", "Sb", "Ga", "Sb", "Ga", "Sb", "As", "Ga", "As", "Ga", "As", "Ga", "Ga", "Sb", "Ga", "Sb", "Ga", "Sb", "As", "As", "As", "Ga", "Ga", "Ga", "Ga", "Ga", "Ga", "Sb", "Sb", "Sb", "As", "Ga", "Sb", "Cu", "Ti", "Ga", "Ti", "Cu", "As", "As", "Cu", "Ti", "Ti", "Ti", "Cu", "Ga", "Ti", "Cu", "Cu", "Cu", "Ti", "Cu", "Ti", "Cu", "Ti", "Ti", "Ti", "Ti", "Ti", "Ti", "Cu", "Cu", "Cu", "Cu", "Ti", "Ti", "Ti", "Ti", "Cu", "Cu", "Cu", "Cu", "Ti", "Ti", "Ti", "Ti", "Cu", "Cu", "Cu", "Cu"], "cartesian_positions_angstrom": [[-0.56, 3.736, -18.526], [-0.576, 0.581, -18.531], [-9.933, 3.793, -18.524], [-3.589, 3.739, -18.539], [-6.733, 3.797, -18.546], [-3.574, 0.577, -18.547], [-6.772, 0.632, -18.542], [-9.892, 0.637, -18.496], [-8.318, 5.209, -17.089], [-2.081, 1.918, -16.987], [-11.526, 5.241, -17.032], [-5.156, 5.246, -17.04], [-2.076, 5.207, -16.878], [-5.233, 2.044, -17.005], [-11.448, 2.045, -16.992], [-8.328, 2.176, -16.974], [-3.584, 3.654, -15.497], [-0.573, 3.649, -15.492], [-9.76, 0.638, -15.517], [-6.907, 0.638, -15.5], [-3.682, 0.59, -15.312], [-0.477, 0.59, -15.307], [-6.706, 3.903, -15.388], [-9.964, 3.905, -15.384], [-11.321, 2.018, -14.188], [-5.351, 2.027, -14.18], [-2.083, 2.067, -14.064], [-4.71, 4.925, -13.659], [-11.971, 4.917, -13.661], [-8.338, 2.178, -13.82], [-8.338, 4.768, -13.585], [-2.075, 5.138, -13.527], [-10.412, 1.651, -11.597], [-6.272, 1.652, -11.592], [-2.078, 1.349, -11.496], [-8.342, 5.873, -11.407], [-12.373, 5.781, -11.361], [-4.311, 5.783, -11.356], [-8.345, 4.491, -9.36], [-4.189, 4.399, -9.337], [-12.5, 4.399, -9.341], [-6.288, 3.097, -9.404], [-10.402, 3.097, -9.407], [-2.081, 3.058, -9.395], [-4.182, 5.81, -7.276], [-12.514, 5.808, -7.278], [-8.349, 5.83, -7.262], [-6.266, 1.486, -7.337], [-10.432, 1.486, -7.338], [-2.084, 1.461, -7.32], [-8.351, 4.429, -5.22], [-10.439, 3.055, -5.22], [-4.176, 4.429, -5.22], [-6.264, 3.055, -5.22], [-12.527, 4.429, -5.22], [-2.088, 3.055, -5.22], [-8.351, 5.803, -3.132], [-10.439, 1.476, -3.132], [-4.176, 5.803, -3.132], [-6.264, 1.476, -3.132], [-12.527, 5.803, -3.132], [-2.088, 1.476, -3.132], [-8.351, 4.429, -1.044], [-10.439, 3.055, -1.044], [-4.176, 4.429, -1.044], [-6.264, 3.055, -1.044], [-12.527, 4.429, -1.044], [-2.088, 3.055, -1.044], [-8.351, 5.803, 1.044], [-10.439, 1.476, 1.044], [-4.176, 5.803, 1.044], [-6.264, 1.476, 1.044], [-12.527, 5.803, 1.044], [-2.088, 1.476, 1.044], [-8.351, 4.429, 3.132], [-10.439, 3.055, 3.132], [-4.176, 4.429, 3.132], [-6.264, 3.055, 3.132], [-12.527, 4.429, 3.132], [-2.088, 3.055, 3.132], [-8.351, 5.803, 5.22], [-10.439, 1.476, 5.22], [-4.176, 5.803, 5.22], [-6.264, 1.476, 5.22], [-12.527, 5.803, 5.22], [-2.088, 1.476, 5.22], [-4.196, 4.402, 7.209], [-0.011, 4.416, 7.257], [-8.322, 4.427, 7.28], [-2.114, 3.07, 7.316], [-10.416, 3.077, 7.337], [-6.259, 2.974, 7.395], [-0.09, 6.003, 9.135], [-4.204, 5.752, 9.236], [-8.228, 5.764, 9.373], [-10.405, 1.483, 9.532], [-2.21, 1.612, 9.552], [-6.186, 1.572, 9.66], [-0.2, 4.312, 10.956], [-3.948, 4.166, 11.085], [-8.115, 3.794, 11.296], [-1.932, 2.86, 11.916], [-1.94, 5.928, 11.968], [-10.891, 2.826, 11.963], [-10.954, 5.87, 12.039], [-5.176, 2.455, 12.127], [-8.403, 6.138, 12.655], [-4.689, 6.051, 12.645], [-0.254, 1.443, 13.488], [-6.51, 4.484, 13.569], [-0.238, 4.268, 13.654], [-3.3, 4.211, 13.785], [-3.17, 1.595, 13.794], [-6.669, 1.746, 13.903], [-9.704, 4.252, 13.904], [-9.867, 1.595, 13.994], [-4.918, 2.904, 15.301], [-1.644, 2.82, 15.274], [-1.74, 5.977, 15.291], [-11.445, 2.837, 15.379], [-11.361, 5.973, 15.368], [-8.149, 2.91, 15.448], [-4.906, 6.006, 15.362], [-8.145, 6.0, 15.422], [-6.507, 4.29, 16.873], [-9.753, 4.289, 16.922], [-0.315, 4.265, 16.949], [-3.35, 4.275, 16.852], [-6.487, 1.548, 16.87], [-9.777, 1.55, 16.843], [-0.322, 1.537, 16.998], [-3.321, 1.562, 16.769], [-8.116, 6.019, 18.403], [-11.252, 6.02, 18.466], [-1.884, 6.017, 18.454], [-4.934, 6.016, 18.402], [-8.133, 2.826, 18.332], [-11.241, 2.83, 18.494], [-1.917, 2.828, 18.494], [-4.891, 2.822, 18.366], [-6.538, 4.256, 19.902], [-9.647, 4.278, 19.97], [-0.3, 4.296, 20.001], [-3.443, 4.28, 19.991], [-6.533, 1.555, 19.882], [-9.624, 1.564, 19.99], [-0.311, 1.561, 19.998], [-3.456, 1.557, 20.049]]}, "structure_relaxed_in_r2scan": {"lattice_angstrom": [[0.0, 5.905, 0.0], [-12.527, 0.0, 0.0], [-4.476, 2.25, 39.984]], "species": ["Ti", "Cu", "Ti", "Ti", "Ti", "Cu", "Cu", "Cu", "Cu", "Ti", "Cu", "Cu", "Cu", "Ti", "Ti", "Ti", "Ti", "Ti", "Cu", "Cu", "Cu", "Cu", "Ti", "Ti", "Ga", "Ga", "Ga", "As", "As", "Ti", "As", "Ti", "Sb", "Sb", "Sb", "Ga", "Ga", "Ga", "As", "As", "As", "Ga", "Ga", "Ga", "Ga", "Ga", "Ga", "Sb", "Sb", "Sb", "As", "Ga", "As", "Ga", "As", "Ga", "Ga", "Sb", "Ga", "Sb", "Ga", "Sb", "As", "Ga", "As", "Ga", "As", "Ga", "Ga", "Sb", "Ga", "Sb", "Ga", "Sb", "As", "Ga", "As", "Ga", "As", "Ga", "Ga", "Sb", "Ga", "Sb", "Ga", "Sb", "As", "As", "As", "Ga", "Ga", "Ga", "Ga", "Ga", "Ga", "Sb", "Sb", "Sb", "As", "Ga", "Sb", "Cu", "Ti", "Ga", "Ti", "Cu", "As", "As", "Cu", "Ti", "Ti", "Ti", "Cu", "Ga", "Ti", "Cu", "Cu", "Cu", "Ti", "Cu", "Ti", "Cu", "Ti", "Ti", "Ti", "Ti", "Ti", "Ti", "Cu", "Cu", "Cu", "Cu", "Ti", "Ti", "Ti", "Ti", "Cu", "Cu", "Cu", "Cu", "Ti", "Ti", "Ti", "Ti", "Cu", "Cu", "Cu", "Cu"], "cartesian_positions_angstrom": [[-0.541, 3.728, -18.532], [-0.498, 0.587, -18.563], [-9.95, 3.79, -18.535], [-3.612, 3.729, -18.535], [-6.732, 3.793, -18.537], [-3.647, 0.584, -18.577], [-6.784, 0.629, -18.513], [-9.905, 0.63, -18.508], [-8.342, 5.199, -17.096], [-2.078, 1.915, -17.069], [-11.529, 5.239, -17.013], [-5.149, 5.243, -17.021], [-2.078, 5.23, -16.983], [-5.25, 2.034, -16.998], [-11.43, 2.038, -16.989], [-8.342, 2.177, -17.0], [-3.527, 3.657, -15.542], [-0.632, 3.658, -15.538], [-9.743, 0.617, -15.484], [-6.937, 0.616, -15.486], [-3.608, 0.569, -15.317], [-0.548, 0.568, -15.316], [-6.671, 3.868, -15.433], [-10.01, 3.869, -15.426], [-11.361, 1.983, -14.171], [-5.323, 1.987, -14.173], [-2.079, 2.087, -14.029], [-4.71, 4.933, -13.702], [-11.974, 4.934, -13.698], [-8.337, 2.216, -13.872], [-8.34, 5.03, -13.827], [-2.078, 5.039, -13.442], [-10.427, 1.636, -11.585], [-6.262, 1.637, -11.585], [-2.082, 1.404, -11.505], [-8.344, 5.868, -11.475], [-12.398, 5.779, -11.369], [-4.292, 5.777, -11.372], [-8.346, 4.496, -9.389], [-4.185, 4.407, -9.332], [-12.51, 4.407, -9.332], [-6.289, 3.098, -9.411], [-10.404, 3.099, -9.412], [-2.084, 3.057, -9.375], [-4.186, 5.811, -7.278], [-12.512, 5.812, -7.278], [-8.349, 5.82, -7.282], [-6.272, 1.491, -7.334], [-10.426, 1.491, -7.335], [-2.086, 1.462, -7.308], [-8.351, 4.429, -5.22], [-10.439, 3.055, -5.22], [-4.176, 4.429, -5.22], [-6.264, 3.055, -5.22], [-12.527, 4.429, -5.22], [-2.088, 3.055, -5.22], [-8.351, 5.803, -3.132], [-10.439, 1.476, -3.132], [-4.176, 5.803, -3.132], [-6.264, 1.476, -3.132], [-12.527, 5.803, -3.132], [-2.088, 1.476, -3.132], [-8.351, 4.429, -1.044], [-10.439, 3.055, -1.044], [-4.176, 4.429, -1.044], [-6.264, 3.055, -1.044], [-12.527, 4.429, -1.044], [-2.088, 3.055, -1.044], [-8.351, 5.803, 1.044], [-10.439, 1.476, 1.044], [-4.176, 5.803, 1.044], [-6.264, 1.476, 1.044], [-12.527, 5.803, 1.044], [-2.088, 1.476, 1.044], [-8.351, 4.429, 3.132], [-10.439, 3.055, 3.132], [-4.176, 4.429, 3.132], [-6.264, 3.055, 3.132], [-12.527, 4.429, 3.132], [-2.088, 3.055, 3.132], [-8.351, 5.803, 5.22], [-10.439, 1.476, 5.22], [-4.176, 5.803, 5.22], [-6.264, 1.476, 5.22], [-12.527, 5.803, 5.22], [-2.088, 1.476, 5.22], [-4.186, 4.402, 7.207], [0.008, 4.412, 7.24], [-8.31, 4.439, 7.285], [-2.103, 3.076, 7.316], [-10.399, 3.082, 7.339], [-6.254, 2.973, 7.42], [-0.038, 5.991, 9.118], [-4.162, 5.778, 9.235], [-8.235, 5.804, 9.393], [-10.389, 1.525, 9.549], [-2.138, 1.606, 9.532], [-6.124, 1.597, 9.708], [-0.294, 4.335, 10.964], [-3.948, 4.145, 11.054], [-8.385, 3.788, 11.252], [-1.954, 2.788, 11.946], [-2.016, 5.924, 12.007], [-11.1, 2.746, 12.018], [-10.95, 5.823, 11.991], [-5.045, 2.433, 12.172], [-8.401, 6.164, 12.617], [-4.742, 6.011, 12.594], [-0.265, 1.421, 13.516], [-6.541, 4.48, 13.543], [-0.232, 4.258, 13.668], [-3.356, 4.176, 13.783], [-3.218, 1.579, 13.81], [-6.65, 1.743, 13.869], [-9.742, 4.262, 13.871], [-9.87, 1.609, 13.942], [-4.97, 2.885, 15.321], [-1.674, 2.81, 15.257], [-1.765, 5.943, 15.274], [-11.401, 2.839, 15.379], [-11.347, 5.968, 15.35], [-8.145, 2.912, 15.382], [-4.931, 5.984, 15.349], [-8.154, 5.994, 15.369], [-6.538, 4.296, 16.87], [-9.723, 4.291, 16.886], [-0.31, 4.265, 16.913], [-3.374, 4.264, 16.833], [-6.531, 1.531, 16.848], [-9.736, 1.539, 16.81], [-0.322, 1.515, 16.923], [-3.347, 1.546, 16.748], [-8.13, 6.019, 18.39], [-11.255, 6.012, 18.408], [-1.879, 6.005, 18.391], [-4.95, 6.011, 18.367], [-8.13, 2.837, 18.333], [-11.259, 2.837, 18.409], [-1.879, 2.832, 18.43], [-4.944, 2.828, 18.328], [-6.545, 4.276, 19.871], [-9.681, 4.289, 19.927], [-0.293, 4.311, 19.946], [-3.431, 4.284, 19.926], [-6.538, 1.547, 19.887], [-9.672, 1.554, 19.933], [-0.3, 1.55, 19.945], [-3.439, 1.543, 19.948]]}}], "notes_on_the_results": {"notes": ["in cell 1 the two interfaces together are rich in the semiconductor's anions, as the search could choose among a face's endings and add atoms; a real contact with fewer to draw on could have another barrier", "at electron barriers under 0.19 eV the Fermi level is inside r²SCAN's own conduction band, whose electrons may hold the barrier up", "in all of its cells the two crystals have mixed, so the interface isn't abrupt: the barrier there is that of the mixed layer found, and not of the contact's own crystal and face, and the interface energy includes the heat of that reaction, as far as this thin cell and short search let it go", "the search could add or remove atoms at the chemical potentials given, as if from a reservoir, and the interface energy includes what that gained; had the two crystals been their only source, with pure elements left over or the alloy's proportions shifted, the same cells would give 0.36 J/m², or less if those elements reacted in turn"]}, "run_times": ["structure search with the learned potential PET-MAD, 4 runs (146 to 153 atoms): 426 to 1,219 s each on 16 vCPUs (AMD EPYC, Intel Xeon).", "r²SCAN relaxation in our DFT code, 2 runs (148 to 151 atoms): 219 to 467 s each on 16 vCPUs (AMD EPYC, Intel Xeon).", "r²SCAN single point in our DFT code (151 atoms): 967 s on 16 vCPUs (AMD EPYC).", "r²SCAN single point in our DFT code (148 atoms): 147 s on 16 vCPUs (AMD EPYC)."]}